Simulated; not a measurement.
{"formula": "Sc6Ag5Zn", "space_group": "Immm", "property": "Bader charges", "method": {"name": "r²SCAN, with Bader's analysis of the density", "program": "our DFT code", "known_error": "In our tests on over 100 crystals, our DFT code's and VASP's mean charges of an element differed by 0.01 e in the median, and by about 0.3 e at most, in perchlorates, where our DFT code's match a calculation with all the electrons."}, "notes": ["Sites are numbered by element in the order of the structure's list, and are given only where an element's atoms differ by 0.05 e or more.", "A Bader charge is not an oxidation state: in a salt it's usually smaller, and in an alloy it also counts how the atoms share the space.", "Our own script averages the atoms' charges, and gives any maximum of the density on a bond between two like atoms of a non-metal or metalloid to those atoms.", "Electrons between the atoms, as in an electride, count as an atom's unless the density has a maximum there."], "structure": {"cell": {"a": 4.815, "b": 6.79, "c": 14.463}, "sites": [["Sc", "4g", 0, 0.2536, 0], ["Sc", "8l", 0, 0.2482, 0.3347], ["Ag", "2b", 0, 0.5, 0.5], ["Ag", "4i", 0, 0, 0.1664], ["Ag", "4j", 0.5, 0, 0.3337], ["Zn", "2c", 0.5, 0.5, 0]], "relaxed_in": "r²SCAN", "starting_structure": "a calculated one from the Alexandria database"}, "values": {"mean_charges_e": {"Sc": 1.53, "Ag": -1.57, "Zn": -1.35}, "charges_of_unlike_sites_e": {"Ag1": -1.6, "Ag2": -1.53, "Ag3": -1.59}, "mean_basin_volumes_Å3": {"Sc": 12.2, "Ag": 27.7, "Zn": 24.8}}, "ground_state": {"method": "r²SCAN", "program": "our DFT code", "energy_above_hull_meV_per_atom": 3, "magnetic_order": "none"}, "run_times": {"this_property": ["Our DFT code, r²SCAN single point with Bader charges (12 atoms, 432 k-points): 17 s on 16 vCPUs (Intel Xeon)."]}}